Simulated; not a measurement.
{"property": "capture of carriers at a defect's level", "host": "zinc-blende GaAs", "formula": "GaAs", "space_group": "F-43m", "defect": "Si on a site of Ga next to a vacancy of As", "symbol": "Si_Ga–v_As", "level": "(+2/+1)", "series": ["Capture at the levels of Si_Ga–v_As in zinc-blende GaAs", "Capture at the (+2/+1) level of Si_Ga in zinc-blende GaAs, alone and with a neighbouring defect", "Capture at the (+2/+1) level of v_As in zinc-blende GaAs, alone and with a neighbouring defect"], "method": "Every value is calculated by DFT, and not measured, in our plane-wave PAW DFT code. Each is under its method's name: the screened hybrid HSE06; DD-r²SCAN, which is r²SCAN with a share of 1/ε∞ = 0.086 of unscreened exact exchange; the middle-range hybrid HISS; or plain r²SCAN, whose gap is too narrow. The cell has 216 sites, on r²SCAN's lattice, with one mean-value k-point and smooth cutoffs centred on 300 eV (HSE06 and HISS) and 360 eV (DD-r²SCAN and r²SCAN). The defect's runs and the band edges take large frozen cores for As. Each charge's start came from a search of many sites, shapes and spins in r²SCAN and HSE06, on an earlier build. HSE06 relaxed those starts. To find two states that a downhill path joins, one charge's structure is then given the other charge and relaxed. Each method relaxed both states at those spins, and followed each along the line through the minima, with closed shells kept unpolarised. Lower electronic states were searched for at both minima's structures, and not at the other points. The points take a looser SCF tolerance than the default, which moved a test's energy by under 0.2 meV. Where the carrier leaves its orbital on the defect, the difference of the two curves is extended as a straight line. Levels have Kumagai and Oba's correction (Phys. Rev. B 89, 195205), and count from that method's own band edges. The ions beyond the cell are added, as a second vibration that a point charge displaces, to the relaxation energies, Huang–Rhys factors, light, barriers and cross-sections. Cross-sections follow Alkauskas, Yan and Van de Walle (Phys. Rev. B 90, 075202), on each method's anharmonic curves. All take HSE06's electron–phonon coupling with the bands within 26 meV of the edge, uncorrected for the cell's charge, and a point charge's Sommerfeld factor at HSE06's harmonic mean mass. That analysis is by our own code. There is no spin–orbit coupling, dispersion term, vibrational entropy or narrowing of the gap by vibrations.", "lab_check": {"result": "This kind missed most of the marks that were set before it was compared with measurements. Only its levels passed. The figures are HSE06's, mostly for Si, Ge and GaN, and no gate oxide or silicon nitride was checked.", "levels": "Passed in HSE06 and DD-r²SCAN, and missed in the other two. 55 of 57 were found, and missed by 0.13 eV on average (10% of the gap), and by up to 0.67. DD-r²SCAN's missed by 0.13, HISS's by 0.18 and r²SCAN's by 0.28. Differences within a host missed by 0.14 eV, which is 90% of their mean size, though those over 0.2 eV had the right sign in 93% of pairs. The only three in oxides (Ga₂O₃ and ZnO) were all about 0.4 eV too shallow (34 to 71% of their depth). HSE06's gaps of GaN and AlN are 8% too narrow, and the other hybrids' 5 to 16% too wide. Oxides' gaps may be further off.", "relaxation_energies": "Missed. 20 were too large by 0.17 eV on average (53% of the measured mean), as an offset and not a factor, and the other hybrids' were larger still. In GaN about 0.07 eV of that comes from how the measured ones are defined. Changes within a host were good to 28%, and those over 0.1 eV had the right sign in 96% of pairs. Ten phonon energies were 37% too low, largely as they leave out the ions beyond the cell.", "light": "Missed. All 16 energies were too low, by 0.45 eV on average (17%; DD-r²SCAN's missed by 12% and HISS's by 11%) and by up to 1.3 in ZnO, though changes over 0.2 eV within a host all had the right sign. Ten widths in GaN were within 11% on average, but their order was unreliable.", "cross_sections": "Missed badly. 30 of 44 got a value. The 16 that release under three times their relaxation energy were off by a median factor of 10, and by up to 10⁵. The other 14 were off by a median factor of about 6,000, and by up to 10¹⁰ or more, nearly all too low, as were all 7 at attractive centres.", "barriers": "Missed. The cross-sections' own had a value for only 11, which missed by 0.02 eV on average, or as much as their size. Of the 16 classical barriers on the curves, 8 were under 0.1 eV, and the rest were 0.12 to 2.3 eV. So a high barrier or a small cross-section here doesn't show that the real capture is slow."}, "known_error": "A random sample, of 69 levels of 25 defects, was repeated in HSE06 in a cell about twice as large, at one k-point. In gaps over 2 eV the levels moved by 0.3% of the gap on average, the relaxation energies by 1.5% of their mean and the barriers by 5% of theirs. In narrower gaps those were 1.3%, 7% and 27%, the last mostly in a few cases. Cross-sections typically moved under twofold, but at worst by over 10⁵ (in Ge). By the later, fuller set of those repeats, about one in nine distances between the minima, and one in seven Huang–Rhys factors, moved by 10% or more. Searching 26 crossings in all coordinates changed their barriers by about 20% of their mean, and lowered 5 by over 0.1 eV. In a small cell, VASP's HSE06 repeated 172 sums of the two relaxation energies to 0.3% of their mean in the wider gaps, and to 0.5% in the narrower. In one more it ended in another electronic state, and was 55% higher. A barrier that rests on an extended curve is rough. Searching 61 defects again, with three times the random moves, found a lower state at 7 of their 183 stable charges (4%).", "definitions": "Q is the mass-weighted distance along the straight line from the higher charge's minimum (x = 0) to the lower's (x = 1). A charge's relaxation energy is its energy at the other's structure above its own minimum. Its phonon energy is from the cell's curvature along Q about that minimum, and its Huang–Rhys factor counts the phonons in its relaxation. A barrier on the curves is the least classical energy at which the two states meet, with the carrier at its band's edge. Tunnelling or a crossing off the line can make a real activation energy far lower, and a repulsive centre's field adds to it. Marcus's is (released − λ)²/4λ, for the mean relaxation energy λ, where the two are within twofold. A capture is inverted if it releases more than the final charge's relaxation energy. Light's energies are vertical ones, between the level and that band's edge. They're given where they lie in the gap and both charges keep the carrier on the defect, and don't show that it glows. A width is at half height, for a Gaussian. It takes one vibration along the line for all those in the cell, and so is narrower than they would give wherever soft and stiff ones both take part. A cross-section is for direct capture by many phonons alone, into one final structure, and is the coefficient over √(3kT/m), with the density-of-states mass. It leaves out capture through excited or hydrogen-like states, other vibrations, Auger capture and light, so a real one can be far larger. The carrier is taken to be in its band, though many oxides trap holes by themselves. A host's atom between the sites, with an empty site beside it, has sometimes just swung aside by about 1 Å, with its bonds whole. A small v is a vacancy.", "notes_with_values_in_HSE06_unless_they_name_another_method": ["Some of these results are doubtful; see the notes after them."], "band_gap_eV": {"HSE06": 1.35, "DD-r²SCAN": 1.35, "HISS": 1.72, "r²SCAN": 0.96}, "level_above_valence_band_eV": {"HSE06": 0.65, "DD-r²SCAN": 0.63, "HISS": 0.98, "r²SCAN": 0.37}, "distance_between_the_minima_u½Å": {"HSE06": 12.3, "DD-r²SCAN": 12.22, "HISS": 12.3, "r²SCAN": 11.75}, "longest_move_of_an_atom_Å": {"HSE06": 0.9, "DD-r²SCAN": 0.89, "HISS": 0.9, "r²SCAN": 0.86}, "part_of_each_relaxation_energy_from_ions_beyond_the_cell_eV": 0.01, "states": [{"charge": 2, "net_spin_μB": 0, "structure_in_HSE06": "One Si lies 0.35 Å from a 4-fold site of Ga, with 3 As at 2.45 Å. A 4-fold site of As is empty, 2.11 Å from the Si.", "relaxation_energy_eV": {"HSE06": 0.92, "DD-r²SCAN": 0.89, "HISS": 1.19, "r²SCAN": 0.72}, "phonon_energy_meV": {"HSE06": 11, "DD-r²SCAN": 11, "HISS": 12, "r²SCAN": 10}, "Huang_Rhys_factor": {"HSE06": 86.0, "DD-r²SCAN": 82.0, "HISS": 100.0, "r²SCAN": 70.0}}, {"charge": 1, "net_spin_μB": 1, "structure_in_HSE06": "One Si lies on a 4-fold site of Ga, with 3 As at 2.39 Å. A 4-fold site of As is empty, 2.46 Å from the Si.", "relaxation_energy_eV": {"HSE06": 0.36, "DD-r²SCAN": 0.35, "HISS": 0.27, "r²SCAN": 0.35}, "phonon_energy_meV": {"HSE06": 11, "DD-r²SCAN": 11, "HISS": 11, "r²SCAN": 10}, "Huang_Rhys_factor": {"HSE06": 32.0, "DD-r²SCAN": 32.0, "HISS": 24.0, "r²SCAN": 35.0}}], "electron_capture": {"reaction": "Si_Ga–v_As(+2) + e⁻ → Si_Ga–v_As(+1)", "centre": "attractive", "energy_released_eV": {"HSE06": 0.69, "DD-r²SCAN": 0.72, "HISS": 0.74, "r²SCAN": 0.59}, "barrier_on_the_curves_eV": {"HSE06": "not found, as the level stops moving", "DD-r²SCAN": "not found, as the level stops moving", "HISS": "not found, as the level stops moving", "r²SCAN": 0.28}, "emitted_light_eV": {"HSE06": 0.33, "DD-r²SCAN": 0.36, "HISS": 0.46, "r²SCAN": 0.24}, "its_width_at_0_K_eV": {"HSE06": 0.09, "DD-r²SCAN": 0.09, "HISS": 0.09, "r²SCAN": 0.09}, "doubts_on_the_cross_section": "An attractive centre often captures much faster through its hydrogen-like states.", "direct_multiphonon_cross_section_at_300_K_cm²": {"r²SCAN": 1.6e-16}, "in_HSE06": {"coupling_eV_per_u½Å": 0.029, "coupling_taken_at": "Si_Ga–v_As(+2)", "Sommerfeld_factor_at_300_K": 5.9}}, "hole_capture": {"reaction": "Si_Ga–v_As(+1) + h⁺ → Si_Ga–v_As(+2)", "centre": "repulsive", "energy_released_eV": {"HSE06": 0.65, "DD-r²SCAN": 0.63, "HISS": 0.98, "r²SCAN": 0.37}, "barrier_on_the_curves_eV": {"HSE06": 0.05, "DD-r²SCAN": 0.05, "HISS": 0.03, "r²SCAN": 0.06}, "absorbed_light_that_frees_the_carrier_eV": {"HSE06": 1.01, "DD-r²SCAN": 0.98, "HISS": 1.25, "r²SCAN": 0.72}, "direct_multiphonon_cross_section_at_300_K_cm²": {"HSE06": 1.1e-15, "DD-r²SCAN": 1.1e-15, "HISS": 2.1e-15, "r²SCAN": 3.8e-16}, "its_range_among_the_hybrids_in_decades": 0.3, "in_HSE06": {"coupling_eV_per_u½Å": 0.0084, "coupling_taken_at": "Si_Ga–v_As(+2)", "Sommerfeld_factor_at_300_K": 0.13, "coefficient_at_300_K_cm³_per_s": 1.7e-08, "cross_section_cm²": {"150 K": 1.6e-16, "450 K": 2e-15}, "its_activation_energy_near_300_K_eV": 0.05}}, "agreement_between_methods": {"the_level_lies": {"in the gap's lower half": "HSE06, DD-r²SCAN and r²SCAN", "in the gap's upper half": "HISS"}, "the_electron's_capture_is": {"inverted": "HSE06, DD-r²SCAN, HISS and r²SCAN"}, "the_hole's_capture_is": {"not inverted": "HSE06, DD-r²SCAN, HISS and r²SCAN"}, "range_of_λ_among_the_hybrids_as_percent_of_its_mean": 16}, "atoms_in_HSE06": {"orbital_that_takes_the_carrier": "By Löwdin's projections at x = 0.5 and one k-point, which can make like atoms differ, it has 17% on Ga3 (mostly p), 17% on Ga2 (mostly p) and 16% on Si1 (mostly s), and 13% on the half of the atoms that is furthest from the defect.", "bonds_and_near_distances_that_change_most_Å_from_+2_to_+1": ["Ga3–Ga2 4.683 → 2.983", "Ga1–Ga3 4.682 → 4.047", "Ga1–Ga2 4.682 → 4.047", "Ga3–As7 2.396 → 2.600", "Ga2–As6 2.396 → 2.600", "Ga3–As8 2.396 → 2.497", "As9–Ga2 2.396 → 2.497", "As5–Ga3 2.408 → 2.501", "As4–Ga2 2.408 → 2.501"], "shortest_distances_between_a_vacancy's_neighbours_Å": ["Ga–Ga 4.68 → 2.98 (4.01 in the perfect crystal)", "Ga–Si 4.07 → 3.74 (4.01 in the perfect crystal)", "Ga–Si 4.07 → 3.74 (4.01 in the perfect crystal)", "Ga–Si 4.07 → 4.35 (4.01 in the perfect crystal)", "Ga–Ga 4.68 → 4.05 (4.01 in the perfect crystal)", "Ga–Ga 4.68 → 4.05 (4.01 in the perfect crystal)"], "columns": "atom | place at x = 0, in Å from the defect's middle | move to x = 1, in Å | moments at x = 0 and 1, in μB | Bader charges likewise", "nearest_atoms": ["Si1 | 0.61 -0.61 0.61 | 0.21 -0.19 0.21 | 0.00 0.39 | 0.65 0.87", "As1 | 2.15 0.51 2.15 | 0.06 0.04 0.06 | 0.00 0.05 | -0.85 -0.87", "As2 | -0.51 -2.15 2.15 | -0.02 -0.05 0.05 | 0.00 0.06 | -0.85 -0.87", "As3 | 2.15 -2.15 -0.51 | 0.05 -0.05 -0.02 | 0.00 0.06 | -0.85 -0.87", "Ga1 | -2.25 -1.06 -2.25 | 0.00 0.06 0.00 | 0.00 0.00 | 0.75 0.74", "Ga2 | 1.06 2.25 -2.25 | -0.62 -0.28 0.58 | 0.00 0.05 | 0.75 0.56", "Ga3 | -2.25 2.25 1.06 | 0.58 -0.28 -0.62 | 0.00 0.05 | 0.75 0.56", "As4 | -0.64 3.46 -3.45 | 0.01 -0.02 0.06 | 0.00 0.03 | -0.80 -0.80", "As5 | -3.46 3.46 -0.64 | 0.06 -0.02 0.01 | 0.00 0.03 | -0.80 -0.80", "As6 | 2.25 0.56 -3.46 | -0.21 0.11 0.20 | 0.00 0.00 | -0.79 -0.78", "As7 | -3.46 0.56 2.25 | 0.20 0.11 -0.21 | 0.00 0.00 | -0.79 -0.78", "As8 | -0.56 3.46 2.25 | -0.03 -0.04 -0.10 | 0.00 0.01 | -0.79 -0.80", "As9 | 2.25 3.46 -0.56 | -0.10 -0.04 -0.03 | 0.00 0.01 | -0.79 -0.80"]}, "curves_in_HSE06": {"columns": "x | Q in u½Å | the cell's energy in eV above its own minimum, of Si_Ga–v_As(+2) | of Si_Ga–v_As(+1). Brackets mark a point that the curve leaves out, as one charge's electrons are changing their state there or before it, and a dash one that wasn't obtained.", "points": ["-1.01 | -12.48 | 2.590 | –", "-0.76 | -9.29 | 1.405 | –", "-0.51 | -6.28 | 0.618 | (1.131)", "-0.27 | -3.37 | 0.168 | 0.671", "0.00 | 0.00 | 0.000 | 0.345", "0.12 | 1.54 | 0.030 | 0.244", "0.25 | 3.07 | 0.112 | 0.170", "0.38 | 4.61 | 0.233 | 0.123", "0.50 | 6.15 | 0.377 | 0.097", "0.62 | 7.69 | 0.529 | 0.080", "0.75 | 9.22 | 0.671 | 0.056", "0.88 | 10.76 | 0.795 | 0.021", "1.00 | 12.30 | 0.904 | 0.000", "1.33 | 16.41 | 1.512 | 0.463", "1.37 | 16.82 | 1.659 | 0.608", "1.49 | 18.34 | 2.522 | 1.474", "1.59 | 19.52 | 3.753 | 2.718"]}, "repeats": {"HSE06_in_64_sites_at_one_k_point": {"level_above_valence_band_eV": 0.5, "distance_u½Å": 11.97, "relaxation_energies_eV": [1.05, 0.29], "barriers_eV": {"electron": "not found, as the level stops moving", "hole": 0.09}, "sum_of_that_cell's_own_two_relaxation_energies_at_those_structures_eV": {"HSE06 in our DFT code": 1.295, "HSE06 in VASP 6.6.1, at 600 eV": 1.298}}}, "host_crystal": {"primitive_cell_Å": ["2.8340 -2.8341 0.0000", "-2.8340 0.0000 -2.8340", "2.8340 2.8341 0.0000"], "supercell_matrix": [[3, 6, 3], [3, 0, 3], [3, 0, -3]], "nearest_image_Å": 17, "means_over_directions_in_r²SCAN": {"optical_permittivity": 11.67, "static_permittivity": 13.6, "mean_longitudinal_optical_phonon_meV": 36}, "masses_of_one_band_and_valley_in_HSE06": {"electron": {"density_of_states": 0.061, "harmonic_mean": 0.061}, "hole": {"density_of_states": 0.58, "harmonic_mean": 0.13}}}, "notes_on_the_results": {"notes_with_values_in_HSE06_unless_they_name_another_method": ["This Si_Ga–v_As(+2) lies 0.03 eV above the lowest that was found at that charge, though at one k-point that may only reflect how it's turned. The level between the two charges' lowest states is at 0.68 eV from the valence band's edge.", "Si_Ga–v_As(+1) is never the lowest charge (a negative U), by at least 0.20 eV: +2 and 0 are equal at 0.48 eV from the valence band's edge.", "In the search for starts this pair at +2 lay above its separated parts at every Fermi level, so there it isn't bound, and would last only while they can't move.", "In HSE06, DD-r²SCAN and HISS the level stops moving along the line before it reaches the conduction band. An excited state, which an extended curve may follow, or other motions could still take it there, so this doesn't show that electrons are captured slowly.", "In HSE06, DD-r²SCAN, HISS and r²SCAN an atom moves by over 0.6 Å, so one straight vibration describes the change only roughly.", "In DD-r²SCAN the carrier moves to other atoms on the way to the conduction band, and the curves follow it. Its first orbital might still reach the band.", "In this host bonds that should be equal can come out slightly unequal. "]}, "run_times": ["HSE06 relaxation and search for lower electronic states in our DFT code, 3 runs (215 atoms): 26 to 33 s each on one H100.", "HSE06 in our DFT code: both charges' relaxations, the points of both curves, and the searches for lower electronic states, 2 runs (63 to 215 atoms): 98 to 275 s each on one H100.", "HSE06 relaxation of the perfect supercell, and band edges in the primitive cell, in our DFT code (216 atoms): 13 s on one H200.", "HSE06 electron–phonon couplings with the band edges in our DFT code (215 atoms): 178 s on one H100.", "DD-r²SCAN in our DFT code: both charges' relaxations, the points of both curves, and the searches for lower electronic states (215 atoms): 490 s on one H100.", "DD-r²SCAN relaxation of the perfect supercell, and band edges in the primitive cell, in our DFT code (216 atoms): 17 s on one H100.", "HISS in our DFT code: both charges' relaxations, the points of both curves, and the searches for lower electronic states (215 atoms): 409 s on one H100.", "HISS relaxation of the perfect supercell, and band edges in the primitive cell, in our DFT code (216 atoms): 24 s on one H100.", "r²SCAN in our DFT code: both charges' relaxations, the points of both curves, and the searches for lower electronic states (215 atoms): 1,862 s on 32 vCPUs (AMD EPYC).", "r²SCAN relaxation of the perfect supercell, and band edges in the primitive cell, in our DFT code (216 atoms): 34 s on 32 vCPUs (AMD EPYC).", "HSE06 relaxation of the perfect supercell, and band edges in the primitive cell, in our DFT code (64 atoms): 10 s on one H100."]}